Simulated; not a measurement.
{"formula": "Rh6CuIn5", "space_group": "Cmmm", "property": "band gap", "method": {"name": "HSE06, without phonons or spin–orbit coupling", "program": "dft", "known_error": "In our tests HSE06 closed several narrow gaps, of up to 0.3 eV, and an optical one of 0.75 eV. A zero can also be false where the real crystal has a lower symmetry."}, "structure": {"cell": {"a": 4.473, "b": 13.418, "c": 6.326}, "sites": [["Rh", "4k", 0, 0, 0.2487], ["Rh", "8n", 0, 0.3343, 0.2459], ["Cu", "2b", 0.5, 0, 0], ["In", "2c", 0.5, 0, 0.5], ["In", "4i", 0, 0.1619, 0], ["In", "4j", 0, 0.1674, 0.5]], "relaxed_in": "r²SCAN", "starting_structure": "a calculated one from the Alexandria database"}, "values": {"band_gap_eV": 0.0, "band_gap_with_spin_orbit_eV": null}, "ground_state": {"method": "r²SCAN", "program": "dft", "energy_above_hull_meV_per_atom": 0, "band_gap_eV": 0.0, "magnetic_order": "none"}, "notes_on_the_results": {"notes": ["HSE06 with spin–orbit coupling wasn't run, since so plain a metal would have no gap with it either."]}, "run_times": {"this_property": ["HSE06 single point with band energies (12 atoms, 72 k-points, bands at 8 k-points): 30 s on 16 vCPUs (AMD EPYC)."]}}